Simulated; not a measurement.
{"formula": "AgBi2O4", "space_group": "P4/ncc", "property": "relaxed structure and formation energy", "method": {"name": "r²SCAN", "program": "dft", "known_error": "On oxides and halides in our tests, it missed measured formation enthalpies by 0.07 eV per atom and volumes by 1% on average. Its competing phases and elements may have used any of our builds. Put on one zero, their energies agreed within 0.13 meV per atom in nine of ten, but about one magnetic run in fifty ended in another state."}, "notes": ["A learned potential took the relaxation's first steps, and DFT finished it. No distortion of lower symmetry was looked for, except any that an order of spins or orbitals brings, so the crystal may be unstable against one.", "The values with spin–orbit coupling rest on a further run, with no atom moved and the spins started along c. All the others leave it out. In our tests on four compounds of Pb, formation energies lay 0.12 eV per atom below measured enthalpies on average without the coupling, and 0.03 below with it.", "The hull is built from a list of measured and predicted phases of these elements, in the same method. Most of those were relaxed by a learned potential and then loosely by DFT, which in a few left the potential's cell as it was.", "In our tests the cohesive energies of 22 transition metals missed by 0.4 eV per atom on average, and a compound carries its elements' errors in proportion.", "Without spin–orbit coupling, which lowers free atoms of Tl, Pb, Bi and Po, the cohesive energy is too high.", "The formation energy is relative to fcc Ag, rhombohedral Bi and O₂ molecules.", "Our list of phases has no other structure of this formula, so none was compared.", "r²SCAN can choose the wrong magnetic order, or give one to a crystal that really has none."], "caution": "Some of these results are doubtful; see the notes after them.", "values": {"formation_energy_eV_per_atom": -0.955, "energy_above_hull_meV_per_atom": 20, "cohesive_energy_eV_per_atom": 3.64, "band_gap_eV": 0.62, "gap_is_direct": false, "least_direct_gap_eV": 0.7, "density_g_per_cm3": 8.29, "volume_Å3_per_atom": 16.88, "magnetic_order": "antiferromagnetic", "kind_of_order_is_decided_in_this_method": true, "net_moment_μB_per_formula_unit": 0.0, "formation_energy_with_spin_orbit_eV_per_atom": -0.84, "band_gap_with_spin_orbit_eV": 0.59, "dimensions_of_bonding": 3, "is_polar": false, "nearest_neighbours_Å": {"Ag–O": 2.13, "Bi–O": 2.13}, "neighbours": {"Ag": "4 O at 2.13 Å and 2 Ag at 2.92 Å [AgO₄ square]", "Bi": "6 O (2 at 2.13, 2 at 2.32 and 2 at 2.96 Å)", "O": "1 Ag at 2.13 Å and 3 Bi (1 at 2.13, 1 at 2.32 and 1 at 2.96 Å)"}, "shortest_distances_of_other_pairs_Å": {"Ag–Bi": 3.48, "Bi–Bi": 3.5}, "lowest_mixture_of_other_formulas": [{"formula": "Bi4O7", "space_group": "P-1", "share_of_atoms": 0.733, "formation_energy_eV_per_atom": -1.197, "structure_is_from": "the Materials Project"}, {"formula": "Ag25Bi3O18", "space_group": "P-3", "share_of_atoms": 0.219, "formation_energy_eV_per_atom": -0.352, "structure_is_from": "the Materials Project"}, {"formula": "Ag5BiO4", "space_group": "P2_1/c", "share_of_atoms": 0.048, "formation_energy_eV_per_atom": -0.448, "structure_is_from": "the Materials Project"}], "energy_above_that_mixture_meV_per_atom": 20}, "structure": {"origin_choice": 2, "cell": {"a": 8.996, "c": 5.842}, "sites": [["Ag", "4c", 0.25, 0.25, 0.0754], ["Bi", "8f", 0.0757, 0.9243, 0.25], ["O", "16g", 0.0431, 0.1352, 0.0906]], "relaxed_in": "r²SCAN", "before_relaxation": {"source": "a guess, made by putting other elements into another crystal's structure, and relaxing or resizing it with learned potentials", "space_group": "P4/ncc", "origin_choice": 2, "cell": {"a": 8.888, "c": 5.831}, "sites": [["Ag", "4c", 0.25, 0.25, 0.0617], ["Bi", "8f", 0.0783, 0.9217, 0.25], ["O", "16g", 0.0394, 0.1378, 0.0962]]}}, "notes_on_the_results": {"notes": ["Through its 4 O, Ag shares edges with 4 Bi, and corners with 4 Bi. Through its 6 O, Bi shares edges with 2 Ag and 2 Bi, and corners with 2 Ag and 8 Bi (Bi–O–Bi 108 to 134°).", "The relaxed crystal is itself among the listed phases, one built by analogy with a form of Bi₂CuO₄.", "The band gap is indirect, from X to a point near k = (0.5, 0.03, 0.35). The least direct gap lies at a point near k = (0.5, 0.03, 0.26). Here k is in the reciprocal axes of the conventional cell.", "Spin–orbit coupling changes the gap by at most a third, and on average narrows the direct gaps by under a third of the least one, so the bands are taken not to be inverted by it. Its band edges weren't searched for again with spin–orbit coupling, so its gap with that may be too wide.", "Without a U, the gap in r²SCAN of a compound with moments on an open d shell can be several times too narrow."]}, "run_times": {"relaxation_and_ground_state": ["The learned potential PET-MAD, first guess at the structure, which DFT may not use (28 atoms): 9 s on 4 vCPUs (Intel Xeon).", "r²SCAN single point, 2 runs (28 atoms): 15 s (54 k-points, light settings) and 26 s (24 k-points, spin-polarised) on 4 vCPUs (AMD EPYC).", "r²SCAN single point, 17 runs (spin-polarised): from 10 s (28 atoms, 54 k-points, light settings) to 35 s (28 atoms, 180 k-points) on 16 vCPUs (AMD EPYC), summing to 5.6 min.", "r²SCAN relaxation (28 atoms, 90 k-points, spin-polarised, 7 steps): 47 s on 16 vCPUs (AMD EPYC).", "r²SCAN single point with band energies, 4 runs (28 atoms, spin-polarised): from 20 s (24 k-points, bands at 13 k-points) to 63 s (90 k-points, bands at 28 k-points) on 16 vCPUs (AMD EPYC), summing to 3.0 min.", "r²SCAN+SOC single point with band energies (28 atoms, 24 k-points, bands at 13 k-points): 43 s on 16 vCPUs (AMD EPYC).", "Together these used 2.7 vCPU-hours."]}}